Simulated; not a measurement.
{"title": "H* + H* → H₂(g), at neighbouring atoms of two dimers in one row (Si–H and Si–H) on H-covered Si(001)-2×1, with one As atom as the first atom's partner in its dimer", "sort": "recombinative desorption", "process": "epitaxy on Si from the vapour, or its doping, pretreatment or contamination", "equation": "H* + H* → H₂(g)", "surface": "H-covered Si(001)-2×1, with one As atom as the first atom's partner in its dimer: rows of dimers, eight to a cell. Each dangling bond bears H, except on As. The site is neighbouring atoms of two dimers in one row (Si and Si), which each bear H. In the equation, * marks a group on the surface.", "series": [{"series": "recombinative desorption, as a guest atom changes (reaction: H* + H* → H₂(g); crystal: Si; face: (001)-2×1; cover of the other sites: H; at neighbouring atoms of two dimers in one row (Si–H and Si–H))", "what_changes": "a guest atom", "here": "with one As atom as the first atom's partner in its dimer"}, {"series": "recombinative desorption, as the cover of the other sites changes (reaction: H* + H* → H₂(g); crystal: Si; face: (001)-2×1; a guest atom: with one As atom as the first atom's partner in its dimer; at neighbouring atoms of two dimers in one row (Si–H and Si–H))", "what_changes": "the cover of the other sites", "here": "H"}, {"series": "recombinative desorption, as the reaction changes (crystal: Si; face: (001)-2×1; cover of the other sites: H; site: neighbouring atoms of two dimers in one row; a guest atom: with one As atom as the first atom's partner in its dimer)", "what_changes": "the reaction", "here": "H* + H* → H₂(g), at neighbouring atoms of two dimers in one row (Si–H and Si–H)"}, {"series": "recombinative desorption, as the crystal changes (reaction: H* + H* → H₂(g); face: (001)-2×1; cover of the other sites: H; site: neighbouring atoms of two dimers in one row; a guest atom: with one As atom as the first atom's partner in its dimer)", "what_changes": "the crystal", "here": "Si, at neighbouring atoms of two dimers in one row (Si–H and Si–H)"}], "method": {"slab": "The slab has 7 atomic layers, and was built at the bulk's r²SCAN+rVV10 lattice constants. Its lowest two layers are held, as is the underside's ending of H. The top's reconstruction and cover were chosen, and weren't tested against others. For this record DFT relaxed all but the 64 held atoms of the slab's 159 (Si₁₁₁AsH₄₇), in a periodic cell of 15.37 by 15.37 Å at 90° (2.36 nm²) that is 25 Å high.", "dft": "Plane-wave PAW DFT in our DFT code, with a cutoff of 510 eV (around which the plane waves fade out), the single k-point (0.25, 0.25), Gaussian smearing of 0.02 eV and a dipole correction. Each gas is one molecule in a box, at the same cutoff. Structures were converged on r²SCAN+rVV10's own forces, to 0.03 eV/Å unless a doubt says otherwise, by our optimiser, in which a learned potential only chooses the next point. Each energy is then a single point with a search for lower electronic states, magnetic ones included. The values in HSE06-D3(BJ), rev-vdW-DF2 and RPBE are such single points on r²SCAN+rVV10's structures, and not those methods' own minima or saddles. RPBE has no dispersion term, so can put a state that dispersion binds, as it does a large adsorbed molecule, far too high.", "search": "Paths were searched with the potential PET-MAD (PET-MAD-S 1.6, learned from r²SCAN without spin), with D3(BJ) added. From 1 choice of reacting atoms it relaxed 95 poses with the bonds half made, tried to climb from 1 of them to saddles, and drove the bonds from 10 other starts, and found 11 paths, repeats included. One of the lowest paths was then tried in DFT. Each saddle has a negative curvature in DFT, and was followed down on both sides. A lower path, or another reaction altogether, may exist.", "zero_point_terms": "They are harmonic, from the vibrations of 10 atoms at and around the reacting bonds, with all the others held. Each is for r²SCAN+rVV10's own states, and needn't suit a method whose value is between others."}, "known_errors": ["This sort of step missed our check against measurements. Against 6 measured barriers to the desorption of H₂ from Si, Ge and diamond, and of HCl and HBr from Ge, with zero-point terms added and the lowest of our mechanisms for each, r²SCAN+rVV10 was off by 0.33 eV on average (15% of their mean size), and too high in 4. On the same structures the error was 0.34 eV (15%) in HSE06-D3(BJ), 0.43 eV (19%) in rev-vdW-DF2, 0.49 eV (21%) in RPBE. Of 8 differences over 0.3 eV between those cases, r²SCAN+rVV10 had the right sign in 8, and was off by 0.63 eV (39%) on average. Most of the references rest on desorption peaks with an assumed prefactor, and are uncertain by about 15%. The largest misses, on diamond, are each for one mechanism. ", "In 94 random steps of this kind, a second search with two to four times the tries found a path more than 0.1 eV lower, or one with no barrier, in 6, where barriers averaged 1.0 eV. Six slower ones hadn't ended, and neither search can find a mechanism that wasn't among its routes.", "On our structures, mostly of non-metals, VASP's single points repeated 133 of r²SCAN+rVV10's barriers to 0.008 eV on average (1% of their mean size), and 159 reaction energies to 0.012 eV (1%). A finer k-mesh moved such values by under 0.01 eV on average (under 1%), and by 0.17 eV at most.", "Energies are electronic ones, extrapolated to no smearing, with no zero-point, thermal or entropy terms and no spin–orbit coupling. They hold for this slab and coverage, and the slab's size wasn't varied for this case."], "reacting_bonds": {"site_and_mechanism": "the two groups join and leave", "bonds_to_form": ["H158–H159"], "bonds_to_break": ["Si11–H158", "Si15–H159"]}, "outcome": "One saddle was found on the path.", "values": [{"quantity": "barrier", "definition": "The energy of the saddle less that of the surface before the step.", "eV": {"r²SCAN+rVV10": 2.35, "HSE06-D3(BJ)": 2.32, "rev-vdW-DF2": 2.09, "RPBE": 2.14}, "agreement": "The slab's 3 methods with dispersion span 0.26 eV, or 11% of r²SCAN+rVV10's value.", "zero_point_term_to_add_eV": {"r²SCAN+rVV10": -0.1}}, {"quantity": "reverse barrier", "definition": "The energy of the saddle less that of the path's end.", "eV": {"r²SCAN+rVV10": 0.06, "HSE06-D3(BJ)": 0.05, "rev-vdW-DF2": -0.08, "RPBE": 0.01}, "agreement": "The slab's 3 methods with dispersion disagree on the sign, and span 0.14 eV.", "zero_point_term_to_add_eV": {"r²SCAN+rVV10": 0.01}}, {"quantity": "largest rise", "definition": "Each method's own largest rise from one state to a later one, between the reactants and the products, among the states that it calculated. In r²SCAN+rVV10 it's from the surface before the step to the saddle.", "eV": {"r²SCAN+rVV10": 2.35, "HSE06-D3(BJ)": 2.35, "rev-vdW-DF2": 2.25, "RPBE": 2.14}, "agreement": "The slab's 3 methods with dispersion span 0.10 eV, or 4% of r²SCAN+rVV10's value.", "zero_point_term_to_add_eV": {"r²SCAN+rVV10": -0.1}}, {"quantity": "reaction energy", "definition": "The energy of the products apart less that of the surface before the step. It's negative where the step releases energy. The surface after is the lowest of 3 relaxed forms.", "eV": {"r²SCAN+rVV10": 2.33, "HSE06-D3(BJ)": 2.35, "rev-vdW-DF2": 2.25, "RPBE": 2.1}, "agreement": "The slab's 3 methods with dispersion agree on the sign, and span 0.10 eV, or 4% of r²SCAN+rVV10's value. RPBE, without dispersion, has the same sign as r²SCAN+rVV10.", "zero_point_term_to_add_eV": {"r²SCAN+rVV10": -0.16}}, {"quantity": "reaction energy before anything leaves", "definition": "The energy of the path's end less that of the surface before the step.", "eV": {"r²SCAN+rVV10": 2.29, "HSE06-D3(BJ)": 2.27, "rev-vdW-DF2": 2.17, "RPBE": 2.13}, "agreement": "The slab's 3 methods with dispersion agree on the sign, and span 0.12 eV, or 5% of r²SCAN+rVV10's value. RPBE, without dispersion, has the same sign as r²SCAN+rVV10.", "zero_point_term_to_add_eV": {"r²SCAN+rVV10": -0.11}}, {"quantity": "desorption energy of what leaves", "definition": "The energy of the products apart less that of the path's end. It includes the surface's relaxation afterwards, and no barrier to it was searched for.", "eV": {"r²SCAN+rVV10": 0.04, "HSE06-D3(BJ)": 0.08, "rev-vdW-DF2": 0.08, "RPBE": -0.03}, "agreement": "The slab's 3 methods with dispersion agree on the sign, and span 0.04 eV.", "zero_point_term_to_add_eV": {"r²SCAN+rVV10": -0.04}}], "rate_constants": {"about": "log₁₀ of rates in s⁻¹ over one saddle at one site, by harmonic transition-state theory. Each takes its method's energies, and r²SCAN+rVV10's quantum vibrations of the atoms that the zero-point terms cover, with those under 50 cm⁻¹ raised to that. The spread is that of the methods with dispersion. It isn't the whole error, since tunnelling, other paths, anharmonic motion and the other atoms' entropy are left out. None is given where a barrier is too low for the theory, or from a molecule that the method binds by under 3kT. They haven't been checked against measurements, and aren't rates of growth or etching.", "tables": [{"of": "From the surface before the step over the saddle.", "rates": [{"celsius": 400, "log10_per_second": {"r²SCAN+rVV10": -3.1, "HSE06-D3(BJ)": -3.0, "rev-vdW-DF2": -1.2, "RPBE": -1.6}, "spread_in_decades": 1.9}, {"celsius": 600, "log10_per_second": {"r²SCAN+rVV10": 0.8, "HSE06-D3(BJ)": 1.0, "rev-vdW-DF2": 2.3, "RPBE": 2.1}, "spread_in_decades": 1.5}, {"celsius": 800, "log10_per_second": {"r²SCAN+rVV10": 3.4, "HSE06-D3(BJ)": 3.5, "rev-vdW-DF2": 4.6, "RPBE": 4.3}, "spread_in_decades": 1.2}, {"celsius": 1000, "log10_per_second": {"r²SCAN+rVV10": 5.1, "HSE06-D3(BJ)": 5.2, "rev-vdW-DF2": 6.1, "RPBE": 5.9}, "spread_in_decades": 1.0}]}]}, "states": {"about": "All of these are r²SCAN+rVV10's, unless a key names another method. An atom's number is its place in the cell, and a bonded neighbour is any atom within about 1.3 times the sum of the covalent radii, which at a saddle can be a mere contact. Energies count from the surface before the step, with any arriving gas far away. An imaginary wavenumber is from DFT's curvature along a direction that the optimiser's model gave, so its size is a lower limit. Stiff vibrations are the harmonic ones above 1300 cm⁻¹, of the atoms around the reacting bonds alone. Bader's charges are left out where their basins were doubtful, and on a slab with covalent bonds between like atoms, where their signs can mislead. Löwdin's are on another scale, and are too positive by the electrons that their orbitals miss, as their mean shows. Atoms' moments are Hirshfeld's. A slab's gap and edges are those of the whole thin slab at its k-points, surface states and underside included, so they aren't the material's own. Those points omit Γ, so they can overstate even the slab's gap, and serve only to compare states. Where a molecule has no bound empty level, its LUMO is a state of its box. The dipole is the whole cell's, and is positive where its positive end is on top.", "in_order": [{"state": "the surface before the step", "is": "a minimum", "energy_eV": 0.0, "lengths_Å": {"H158–H159": 3.83, "Si11–H158": 1.49, "Si15–H159": 1.49}, "stiff_vibrations_per_cm": [2156, 2158, 2162], "bonded_neighbours_Å": {"Si11": "H158 1.49, Si23 2.36, Si27 2.36, As12 2.46", "Si15": "H159 1.49, Si27 2.35, Si31 2.36, Si16 2.41", "H158": "Si11 1.49", "H159": "Si15 1.49"}, "loewdin_charges_e": {"Si11": 0.23, "Si15": 0.15, "H158": -0.05, "H159": -0.04, "mean of all atoms": 0.04}, "gap_eV": {"r²SCAN+rVV10": 1.96, "HSE06-D3(BJ)": 2.42}, "band_edges_from_the_vacuum_eV": {"r²SCAN+rVV10": {"highest_filled": -5.41, "lowest_empty": -3.44}, "HSE06-D3(BJ)": {"highest_filled": -5.65, "lowest_empty": -3.24}}, "dipole_e_Å": 0.15}, {"state": "the path's start", "is": "a minimum", "energy_eV": 0.0, "lengths_Å": {"H158–H159": 3.82, "Si11–H158": 1.49, "Si15–H159": 1.49}}, {"state": "the saddle", "is": "a saddle", "energy_eV": 2.35, "lengths_Å": {"H158–H159": 0.8, "Si11–H158": 2.29, "Si15–H159": 2.31}, "angles_deg": {"Si11–H158–H159": 130, "Si15–H159–H158": 130}, "imaginary_wavenumber_per_cm": 307, "stiff_vibrations_per_cm": [2156, 3221], "bonded_neighbours_Å": {"Si11": "Si27 2.33, Si23 2.36, As12 2.45", "Si15": "Si27 2.33, Si31 2.36, Si16 2.41", "H158": "H159 0.80", "H159": "H158 0.80"}, "loewdin_charges_e": {"Si11": 0.12, "Si15": 0.0, "H158": 0.01, "H159": 0.02, "mean of all atoms": 0.04}, "moments_muB": {"cell": 0.0, "Si15": 0.3, "Si11": -0.3}, "gap_eV": {"r²SCAN+rVV10": 1.2, "HSE06-D3(BJ)": 1.49}, "dipole_e_Å": 0.13}, {"state": "the path's end", "is": "a minimum", "energy_eV": 2.29, "lengths_Å": {"H158–H159": 0.75, "Si11–H158": 3.02, "Si15–H159": 2.97}, "stiff_vibrations_per_cm": [2158, 4295], "bonded_neighbours_Å": {"Si11": "Si23 2.34, Si27 2.34, As12 2.45", "Si15": "Si27 2.34, Si31 2.34, Si16 2.40", "H158": "H159 0.75", "H159": "H158 0.75"}, "loewdin_charges_e": {"Si11": 0.1, "Si15": 0.02, "H158": 0.03, "H159": 0.03, "mean of all atoms": 0.04}, "moments_muB": {"cell": 0.0, "Si15": 0.53, "Si11": -0.52}, "gap_eV": {"r²SCAN+rVV10": 1.19, "HSE06-D3(BJ)": 1.48}, "dipole_e_Å": 0.14}, {"state": "the surface after the step", "is": "a minimum", "stiff_vibrations_per_cm": [2158], "bonded_neighbours_Å": {"Si11": "Si23 2.34, Si27 2.34, As12 2.45", "Si15": "Si27 2.34, Si31 2.34, Si16 2.40"}, "loewdin_charges_e": {"Si11": 0.1, "Si15": 0.02, "mean of all atoms": 0.04}, "moments_muB": {"cell": 0.0, "Si15": 0.57, "Si11": -0.57}, "gap_eV": {"r²SCAN+rVV10": 1.16, "HSE06-D3(BJ)": 1.46}, "band_edges_from_the_vacuum_eV": {"r²SCAN+rVV10": {"highest_filled": -5.09, "lowest_empty": -3.93}, "HSE06-D3(BJ)": {"highest_filled": -5.24, "lowest_empty": -3.78}}, "dipole_e_Å": 0.14}, {"state": "the leaving gas", "is": "a molecule of H₂", "lengths_Å": {"H158–H159": 0.74}, "stiff_vibrations_per_cm": [4431], "bonded_neighbours_Å": {"H158": "H159 0.74", "H159": "H158 0.74"}, "loewdin_charges_e": {"H158": 0.04, "H159": 0.04, "mean of all atoms": 0.04}, "homo_lumo_gap_eV": {"r²SCAN+rVV10": 10.91, "HSE06-D3(BJ)": 11.49}}]}, "structures": {"about": "Positions in Å of the reacting groups and the atoms that hold them, with the vacuum along +z. The slab is periodic in its plane, so two bonded atoms may be printed a cell apart. The minima and saddles are r²SCAN+rVV10's.", "the path's start": "Si11 8.49 7.69 14.95; As12 10.93 7.69 15.20; Si15 8.42 11.53 14.98; Si16 10.83 11.50 14.98; Si23 7.82 5.76 13.76; Si27 7.82 9.61 13.76; Si31 7.80 13.45 13.77; H158 7.98 7.70 16.35; H159 7.88 11.51 16.38", "the saddle": "Si11 8.51 7.74 14.86; As12 10.94 7.69 15.19; Si15 8.42 11.49 14.98; Si16 10.82 11.50 14.97; Si23 7.81 5.76 13.78; Si27 7.79 9.64 13.71; Si31 7.79 13.44 13.80; H158 8.21 9.14 16.64; H159 8.19 9.94 16.67", "the path's end": "Si11 8.50 7.67 14.88; As12 10.93 7.68 15.20; Si15 8.43 11.55 14.94; Si16 10.83 11.51 14.98; Si23 7.81 5.75 13.75; Si27 7.79 9.62 13.79; Si31 7.79 13.46 13.76; H158 8.26 9.23 17.45; H159 8.24 9.98 17.45"}, "run_times": ["relaxations with the learned potential PET-MAD and D3(BJ) (159 atoms): 27 s on 8 vCPUs (AMD EPYC).", "search for the step's paths with the learned potential PET-MAD and D3(BJ) (159 atoms): 562 s on 16 vCPUs (Intel Xeon).", "r²SCAN+rVV10 relaxation in our DFT code, with the learned potential PET-MAD choosing the steps, 4 runs (157 to 159 atoms): 59 to 196 s each on 16 vCPUs (AMD EPYC).", "r²SCAN+rVV10 single point in our DFT code, with a search for lower electronic states, 8 runs (157 to 159 atoms): 85 to 289 s each on 16 vCPUs (AMD EPYC).", "r²SCAN+rVV10 search for saddles and their ends in our DFT code, with the learned potential PET-MAD choosing the steps (159 atoms): 1,100 s on 16 vCPUs (AMD EPYC).", "r²SCAN+rVV10 relaxation of a molecule in our DFT code, with the learned potential PET-MAD choosing the steps (2 atoms): 16 s on 8 vCPUs (AMD EPYC).", "r²SCAN+rVV10 single point of a molecule in our DFT code, with a search for lower electronic states (2 atoms): 20 s on 8 vCPUs (AMD EPYC).", "rev-vdW-DF2 single point of a molecule in our DFT code, with a search for lower electronic states (2 atoms): 14 s on 8 vCPUs (Intel Xeon).", "RPBE single point of a molecule in our DFT code, with a search for lower electronic states (2 atoms): 7 s on 8 vCPUs (Intel Xeon).", "HSE06-D3(BJ) single point of a molecule in our DFT code, with a search for lower electronic states (2 atoms): 13 s on 8 vCPUs (Intel Xeon).", "rev-vdW-DF2 single point in our DFT code, with a search for lower electronic states (159 atoms): 77 s on 16 vCPUs (AMD EPYC).", "RPBE single point in our DFT code, with a search for lower electronic states (159 atoms): 54 s on 16 vCPUs (AMD EPYC).", "HSE06-D3(BJ) single point in our DFT code, with a search for lower electronic states (159 atoms): 32 s on one H200.", "rev-vdW-DF2 single points on 3 structures in our DFT code, with a search for lower electronic states (159 atoms): 465 s on 16 vCPUs (AMD EPYC).", "RPBE single points on 3 structures in our DFT code, with a search for lower electronic states (159 atoms): 300 s on 16 vCPUs (AMD EPYC).", "HSE06-D3(BJ) single points on 3 structures in our DFT code, with a search for lower electronic states (159 atoms): 61 s on one H200.", "r²SCAN+rVV10 force constants by finite differences in our DFT code, 4 runs (157 to 159 atoms): 619 to 7,403 s each on 16 vCPUs (AMD EPYC, Intel Xeon).", "r²SCAN+rVV10 force constants by finite differences in our DFT code (2 atoms): 33 s on 8 vCPUs (Intel Xeon)."]}